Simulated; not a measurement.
{"formula": "CaZrO3", "space_group": "Pnma", "property": "core-level binding energy in X-ray photoemission", "of": {"line": "O 1s"}, "method": {"name": "HSE06 without the valence electrons' spin–orbit coupling, with a core electron taken out of one atom in a supercell of 80 atoms, and the valence electrons relaxed (ΔSCF)", "program": "dft", "known_error": "In our tests without moments, this calculation in HSE06 missed 25 measured lines of B to Ti by 0.45 eV on average, mostly on the low side."}, "notes": ["The hole leaves the supercell charged. The DFT code adds 0.48 eV for its periodic images, with the electrons' permittivity of 4.2 to 4.3 that it gives in r²SCAN.", "Counted from the valence band's top, an energy tells as much of that top as of the atom's charge, and a spectrum that is counted from the Fermi level would lie higher.", "The sites of O are numbered as the structure lists them, and a value without a site is the mean over its atoms.", "The energies are the calculation's own, with no measured line to set their scale. In the supercell, the DFT code's search for a lower state of the electrons was off. Satellites, vibrations and surfaces are left out.", "The remaining notes are on the crystal's structure and ground state.", "The gap in r²SCAN is typically 20 to 30% too narrow, by our tests."], "caution": "The crystal's structure or ground state is in some doubt; see the notes after the results.", "values": {"binding_energy_from_the_valence_band_top_eV": 525.95, "binding_energy_from_the_valence_band_top_by_site_eV": {"O1": 525.93, "O2": 525.95}, "counted_from": "the valence band's top"}, "structure": {"cell": {"a": 5.771, "b": 8.013, "c": 5.579}, "sites": [["Ca", "4c", 0.0516, 0.25, 0.4862], ["Zr", "4a", 0, 0, 0], ["O", "4c", 0.4583, 0.25, 0.6078], ["O", "8d", 0.2002, 0.5573, 0.6975]], "relaxed_in": "r²SCAN", "starting_structure": "a measured one from the Crystallography Open Database"}, "ground_state": {"method": "r²SCAN", "program": "dft", "energy_above_hull_meV_per_atom": 0, "magnetic_order": "none"}, "notes_on_the_results": {"notes": ["The same calculation in plain r²SCAN gives a mean of 527.36 eV. Part of that difference is the core's own, and alike in all of the element's crystals.", "The remaining notes are on the crystal's structure and ground state.", "Learned potentials relaxed some other structures of this formula and put them higher, and DFT didn't calculate them, so one may still be lower."]}, "run_times": {"this_property": ["HSE06 single point (20 atoms, 16 k-points): 12 s on 16 vCPUs (AMD EPYC).", "r²SCAN DFPT permittivity and Born charges with their ground state (20 atoms, 36 k-points, further k-points of its own for the field's response): 13 s on 16 vCPUs (AMD EPYC).", "pydefect, image-charge correction: 2 s on 4 vCPUs (AMD EPYC).", "HSE06 ΔSCF core-level binding energy from a ground state and a spin-polarised core-hole run, 2 runs (80 atoms, 4 k-points): 21 to 35 min each on 32 vCPUs (AMD EPYC).", "r²SCAN single point (20 atoms, 16 k-points): 9 s on 4 vCPUs (AMD EPYC).", "r²SCAN ΔSCF core-level binding energy from a ground state and a spin-polarised core-hole run, 2 runs (80 atoms, 4 k-points): 57 to 64 s each on 16 vCPUs (AMD EPYC).", "Together these used 30 vCPU-hours."]}}